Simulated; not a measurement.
{"formula": "Lu2ZnS4", "space_group": "Pnma", "property": "orbital make-up of the electronic states", "method": {"name": "r²SCAN, with Löwdin's projections of the states", "program": "our DFT code", "known_error": "In our tests on 61 crystals, our DFT code and VASP agreed within 0.05 eV on a centre and 1 point on a share nine times in ten, but another choice of orbitals often changes a share by 10 to 60% of itself, and typically moves a centre by 0.1 eV, or by 0.3 for an early metal's d and 0.7 for a metal's p."}, "notes": ["Our DFT code projects the states on free atoms' orbitals, made orthogonal by Löwdin's method, and our own script averages over energy, so counts and shares are approximate.", "A shell's centre is the mean energy of the middle 80% of its filled states, over all its element's atoms, and its marks are the means around their 10% and 90% points. Its count includes its share of the bonds, so a formally empty shell has one too.", "In our tests against measurement (in arXiv:1505.05245 and arXiv:2007.11150), r²SCAN put the d states of Zn and Cd 1.6 to 3.2 eV too high.", "The shares of the highest filled and the lowest empty state are means over any states that are degenerate with them. Those within 0.3 eV can differ, since a flatter band nearby can outweigh that state.", "The rest of the states lies in shells that aren't named, such as most elements' outer s, or in no orbital, as between the atoms. Most metals' empty p shells aren't projected on, so their neighbours' counts and shares take in part of that weight.", "The d shell of Lu is wide enough to take in part of the neighbours' states, so its weight in the filled states can be too high.", "r²SCAN puts Lu's filled 4f levels too high, so their centre is too shallow.", "These states are calculated without spin–orbit coupling, which would split Lu 4f.", "The remaining notes are on the crystal's structure and ground state.", "The gap in r²SCAN is typically 20 to 30% too narrow, by our tests."], "structure": {"cell": {"a": 13.235, "b": 7.691, "c": 6.239}, "sites": [["Lu", "4a", 0, 0, 0], ["Lu", "4c", 0.235, 0.25, 0.4974], ["Zn", "4c", 0.4086, 0.25, 0.9129], ["S", "4c", 0.0714, 0.25, 0.745], ["S", "4c", 0.4099, 0.25, 0.2775], ["S", "8d", 0.168, 0.5106, 0.2434]], "relaxed_in": "r²SCAN", "starting_structure": "a calculated one from the Materials Project"}, "values": {"filled_shells": {"Lu 5d": {"electrons_per_atom": 1.8, "centre_eV": null, "lower_mark_eV": null, "upper_mark_eV": -1.2}, "Lu 4f": {"electrons_per_atom": 14.0, "centre_eV": -3.93, "lower_mark_eV": -4.1, "upper_mark_eV": -3.7}, "Zn 3d": {"electrons_per_atom": 10.0, "centre_eV": -6.09, "lower_mark_eV": -6.2, "upper_mark_eV": -5.4}, "S 3p": {"electrons_per_atom": 4.9, "centre_eV": -2.08, "lower_mark_eV": -4.1, "upper_mark_eV": -0.7}}, "shares_within_0.3_eV_of_the_valence_band_top_percent": {"S 3p": 91, "Lu 5d": 3, "Zn 3d": 2, "Lu 4f": 2, "the rest": 2}, "shares_within_0.3_eV_of_the_conduction_band_bottom_percent": {"Lu 5d": 71, "S 3p": 6, "the rest": 22}, "shares_of_the_highest_filled_state_percent": {"S 3p": 94, "Zn 3d": 2, "Lu 4f": 2, "the rest": 1}, "shares_of_the_lowest_empty_state_percent": {"Lu 5d": 70, "S 3p": 6, "the rest": 24}}, "ground_state": {"method": "r²SCAN", "program": "our DFT code", "energy_above_hull_meV_per_atom": 12, "magnetic_order": "none"}, "notes_on_the_results": {"notes": ["Part of Lu 5d lies far down, among the s bands, which pull its lower mark down to −12.0 eV, and can pull its centre too, which comes out at −3.98 eV, so neither is given as a value.", "Energies are from the valence-band top, and states are counted down to −12 eV, or −17 for Lu 5d, Zn 3d and S 3p. A shell may have gaps between its marks, so its centre is a mean and needn't be a level. Weight in a distant band can pull a mark far out, and the centre too."]}, "run_times": {"this_property": ["Our DFT code, r²SCAN single point with density of states (28 atoms, 48 k-points, 360-point k-mesh for the density of states): 93 s on 16 vCPUs (AMD EPYC)."]}}